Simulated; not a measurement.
{"formula": "V6MnFe", "space_group": "Pm-3", "property": "orbital make-up of the electronic states", "method": {"name": "r²SCAN, with Löwdin's projections of the states", "program": "our DFT code", "known_error": "In our tests on 61 crystals, our DFT code and VASP agreed within 0.05 eV on a centre and 1 point on a share nine times in ten, but another choice of orbitals often changes a share by 10 to 60% of itself, and typically moves a centre by 0.1 eV, or by 0.3 for an early metal's d and 0.7 for a metal's p."}, "notes": ["Our DFT code projects the states on free atoms' orbitals, made orthogonal by Löwdin's method, and our own script averages over energy, so counts and shares are approximate.", "A shell's centre is the mean energy of the middle 80% of its filled states, over all its element's atoms, and its marks are the means around their 10% and 90% points. Its count includes its share of the bonds, so a formally empty shell has one too.", "Energies are from the Fermi level, and states are counted down to −12 eV, or −17 for V 3d. A shell may have gaps between its marks, so its centre is a mean and needn't be a level. Weight in a distant band can pull a mark far out, and the centre too.", "Densities of states are of both spins, and are converged to about 5%, except beside narrow peaks and in dips. Those at the Fermi level are averaged over about 0.1 eV, so beside a steep edge they take in its tail.", "The rest of the states lies in shells that aren't named, such as most elements' outer s, or in no orbital, as between the atoms. Most metals' empty p shells aren't projected on, so their neighbours' counts and shares take in part of that weight.", "The remaining notes are on the crystal's structure and ground state.", "r²SCAN puts the magnetic metals Cr, Fe and Co too low in energy beside many of their compounds, so one that has been made can seem unstable, most of all where that element is among its competing phases.", "r²SCAN can give a metal moments that are too large, or that the real one lacks, and can choose the wrong order."], "values": {"filled_shells": {"V 3d": {"electrons_per_atom": 4.0, "centre_eV": -1.66, "lower_mark_eV": -3.5, "upper_mark_eV": -0.5}, "Mn 3d": {"electrons_per_atom": 5.7, "centre_eV": -2.4, "lower_mark_eV": -3.6, "upper_mark_eV": -0.7}, "Fe 3d": {"electrons_per_atom": 6.8, "centre_eV": -2.41, "lower_mark_eV": -3.6, "upper_mark_eV": -0.7}}, "states_at_the_fermi_level_per_eV_per_atom": 0.78, "mean_states_per_eV_per_atom_in_ranges_from_the_fermi_level": {"−1.5 to 0 eV": 1.51, "−0.3 to 0 eV": 0.82, "0 to 0.3 eV": 0.88, "0 to 1.5 eV": 1.03}, "shares_at_the_fermi_level_percent": {"V 3d": 66, "Mn 3d": 14, "Fe 3d": 11, "the rest": 9}, "states_at_the_fermi_level_per_eV_per_atom_of_its_element": {"V 3d": 0.69, "Mn 3d": 0.85, "Fe 3d": 0.68}}, "structure": {"cell": {"a": 4.684}, "sites": [["V", "6f", 0.2514, 0, 0.5], ["Mn", "1a", 0, 0, 0], ["Fe", "1b", 0.5, 0.5, 0.5]], "relaxed_in": "r²SCAN", "starting_structure": "a guess, made by putting other elements into another crystal's structure, and relaxing or resizing it with learned potentials"}, "ground_state": {"method": "r²SCAN", "program": "our DFT code", "energy_above_hull_meV_per_atom": 41, "magnetic_order": "ferrimagnetic"}, "notes_on_the_results": {"notes": ["Within 1.5 eV of the Fermi level the density of states, per eV and atom and averaged over about 0.1 eV, is highest (2.31) at −1.15 eV. It stays above half of that from −1.68 to −0.48 eV, which reaches beyond those 1.5 eV. Within 1.5 eV of the Fermi level it is lowest (0.77) at +0.40 eV.", "The remaining notes are on the crystal's structure and ground state.", "Another structure of this formula, one from OQMD in space group P4/mmm, lies 8 meV per atom below the crystal."]}, "run_times": {"this_property": ["Our DFT code, r²SCAN single point with density of states (8 atoms, 8×8×8 k-mesh, 14×14×14 k-mesh for the density of states, spin-polarised): 38 s on 16 vCPUs (Intel Xeon)."]}}